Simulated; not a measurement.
{"formula": "AgBiO2", "space_group": "P2_1/m", "property": "relaxed structure and formation energy", "method": {"name": "r²SCAN+rVV10", "program": "dft", "known_error": "On layered crystals in our tests, it missed measured formation enthalpies by 0.08 eV per atom and volumes by 1.9% on average. Its competing phases and elements may have used any of our builds. Put on one zero, their energies agreed within 0.13 meV per atom in nine of ten, but about one magnetic run in fifty ended in another state."}, "notes": ["A learned potential took the relaxation's first steps, and DFT finished it. No distortion of lower symmetry was looked for, except any that an order of spins or orbitals brings, so the crystal may be unstable against one.", "The values with spin–orbit coupling rest on a further run, with no atom moved. All the others leave it out. In our tests on four compounds of Pb, formation energies lay 0.12 eV per atom below measured enthalpies on average without the coupling, and 0.03 below with it.", "The hull is built from a list of measured and predicted phases of these elements, in the same method. Most of those were relaxed by a learned potential and then loosely by DFT, which in a few left the potential's cell as it was.", "In our tests the cohesive energies of 22 transition metals missed by 0.4 eV per atom on average, and a compound carries its elements' errors in proportion.", "Without spin–orbit coupling, which lowers free atoms of Tl, Pb, Bi and Po, the cohesive energy is too high.", "A label such as O1 counts that element's sites, in the structure's order.", "The formation energy is relative to fcc Ag, rhombohedral Bi and O₂ molecules.", "The relaxed crystal is itself among the listed phases, one from the Materials Project.", "r²SCAN+rVV10 puts Cu's and Ag's filled d levels too high, so such a compound's gap is typically 0.8 to 1.5 eV too narrow, and can close."], "structure": {"cell": {"a": 6.559, "b": 3.518, "c": 6.711, "beta": 116.16}, "sites": [["Ag", "2e", 0.0282, 0.25, 0.1793], ["Bi", "2e", 0.4337, 0.25, 0.7368], ["O", "2e", 0.3775, 0.25, 0.3051], ["O", "2e", 0.6827, 0.25, 0.0783]], "relaxed_in": "r²SCAN+rVV10", "before_relaxation": {"source": "a calculated one from the Materials Project", "space_group": "P2_1/m", "cell": {"a": 6.598, "b": 3.536, "c": 6.722, "beta": 114.92}, "sites": [["Ag", "2e", 0.0239, 0.25, 0.1802], ["Bi", "2e", 0.4423, 0.25, 0.7407], ["O", "2e", 0.3684, 0.25, 0.3044], ["O", "2e", 0.6821, 0.25, 0.0817]]}}, "values": {"formation_energy_eV_per_atom": -0.881, "energy_above_hull_meV_per_atom": 26, "cohesive_energy_eV_per_atom": 3.73, "band_gap_eV": 1.46, "gap_is_direct": false, "least_direct_gap_eV": 2.13, "density_g_per_cm3": 8.34, "volume_Å3_per_atom": 17.37, "magnetic_order": "none", "formation_energy_with_spin_orbit_eV_per_atom": -0.772, "band_gap_with_spin_orbit_eV": 1.39, "least_direct_gap_with_spin_orbit_eV": 2.05, "dimensions_of_bonding": 2, "is_polar": false, "nearest_neighbours_Å": {"Ag–O": 2.06, "Bi–O": 2.15}, "neighbours": {"Ag": "2 O at 2.06 Å (176° apart) and 2 Ag at 2.87 Å", "Bi": "6 O at 2.15 to 2.75 Å", "O1": "1 Ag at 2.06 Å and 3 Bi (2 at 2.24 and 1 at 2.75 Å)", "O2": "1 Ag at 2.06 Å and 3 Bi (1 at 2.15 and 2 at 2.46 Å)"}, "shortest_distances_of_other_pairs_Å": {"Ag–Bi": 3.51, "Bi–Bi": 3.52}, "lowest_mixture_of_other_formulas": [{"formula": "Bi4O7", "space_group": "P-1", "share_of_atoms": 0.458, "formation_energy_eV_per_atom": -1.262, "structure_is_from": "the Materials Project"}, {"formula": "Ag3O", "space_group": "P-31m", "share_of_atoms": 0.333, "formation_energy_eV_per_atom": -0.144, "structure_is_from": "the Materials Project"}, {"formula": "Bi2O3", "space_group": "P2_1/c", "share_of_atoms": 0.208, "formation_energy_eV_per_atom": -1.346, "structure_is_from": "the Materials Project"}], "energy_above_that_mixture_meV_per_atom": 26}, "notes_on_the_results": {"notes": ["Through its 6 O, Bi shares edges with 6 Bi. That count leaves out Ag.", "The strongest bonds, judged by their lengths, form layers, and the shortest contact between those is Bi–O at 2.75 Å.", "Learned potentials relaxed some other structures of this formula and put them higher, and DFT didn't calculate them, so one may still be lower. Of those with another symmetry than this one, the nearest are in space groups Immm and C2/m, and are estimated to lie about 40 and 40 meV per atom higher.", "No moments survive from a start with parallel spins.", "The band gap is indirect, from a point near k = (0.5, 0.35, −0.5) to the zone-boundary point k = (0.5, 0, 0). The least direct gap lies at a point near k = (0.42, 0, −0.05). Here k is in the reciprocal axes of the conventional cell."]}, "run_times": {"relaxation_and_ground_state": ["The learned potential PET-MAD, first guess at the structure, which DFT may not use (8 atoms): 17 s on 4 vCPUs (Intel Xeon).", "r²SCAN+rVV10 single point, 2 runs (8 atoms): 9 s (48 k-points) and 10 s (64 k-points, spin-polarised) on 4 vCPUs (AMD EPYC).", "r²SCAN+rVV10 relaxation (8 atoms, 64 k-points, 9 steps): 18 s on 4 vCPUs (AMD EPYC).", "r²SCAN+rVV10 relaxation (8 atoms, 288 k-points, 2 steps): 8 s on 16 vCPUs (AMD EPYC).", "r²SCAN+rVV10 single point with band energies (8 atoms, 64 k-points, bands at 138 k-points): 7 s on 16 vCPUs (AMD EPYC).", "r²SCAN+rVV10 single point with band energies, 3 runs (8 atoms, 64 k-points): from 7 s (bands at 11 k-points) to 9 s (bands at 22 k-points) on 4 vCPUs (AMD EPYC), summing to 25 s.", "r²SCAN+rVV10+SOC single point with band energies (8 atoms, 48 k-points, bands at 16 k-points): 6 s on 16 vCPUs (AMD EPYC).", "Together these used 11 vCPU-minutes."]}}